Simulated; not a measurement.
{"what": "The passage of one Cs atom through monolayer 1H-WS₂ with two neighbouring empty S columns.", "series": ["Metals through monolayer 1H-WS₂ with two neighbouring empty S columns (the metal changes)", "Cs through openings in monolayer 1H-WS₂ (the opening changes)"], "method": "Plane-wave PAW DFT in our DFT code, with a smooth cutoff about 330 eV, Gaussian smearing of 0.01 eV, a dipole correction and a search for lower electronic states at each minimum and top. Structures, and every value that names no other method, are from r²SCAN+rVV10 on Γ alone, at its own lattice constant. The values of HSE06+rVV10, rev-vdW-DF2, RPBE are single points at those structures, and not their own minima or saddles. HSE06's rVV10 has our DFT code's own fitted damping. RPBE has no dispersion. Each value under energies includes the change that r²SCAN+rVV10 gave on a Γ-centred 3×3 k-mesh. The periodic cell is neutral, with one guest, and the sheet free-standing, with no substrate, metal film or field. Energies are static, with no zero-point or thermal terms, and with collinear spin and no spin–orbit coupling.", "search": "The learned potential PET-MAD-S 1.6 proposed the structures: it dropped the atom on up to ten spots of each face (or of one, where they're alike) and put it at 16 random places in the sheet, all within 3.0 Å of the defect's middle, and relaxed 13 ways through, of which 1 had its minima relaxed in DFT. The minima and tops given here were then relaxed in r²SCAN+rVV10, with every atom free and the cell fixed, the tops by a climbing elastic band. The atom was also dropped into the widest channel in r²SCAN+rVV10 itself. The path is the lowest over all those hops, which may be joined through copies by symmetry. Hops that looked far lower than the highest weren't climbed. No path was tried on which the atom stays behind in place of one of the sheet's, so a lower route may exist.", "lab_check": "The barriers are unchecked, as we found no measured one for a metal's passage through a known opening. Against related measurements, mostly on supported sheets or bulk crystals, r²SCAN+rVV10 missed two of our marks. Taking a top under the free atom's energy plus 0.3 eV as passable, it gave 4 of 5 reported outcomes (3 of them inferred with DFT's help), but not the only one that was blocked, Au at bilayer silica. For K on graphene it gave a binding 46% (0.46 eV) stronger, and a height just over 7% lower, than those on graphite, against marks of 25% and 7%. It met our marks on 6 bond lengths in graphene's holes (1.2% off on average; 4 are EXAFS fits of N-doped carbon powders) and on adatoms' sites and magnetism (5 of 6 right, but not Co's site).", "known_errors": "The search can miss a lower path or minimum. A second one, with other random starts and twice the effort, moved 5 of 58 random cases' barriers by over 0.1 eV: one down by 0.4 eV (53%), and four up by 8 to 14%. Another learned potential led DFT to a barrier over 0.1 eV lower in 2 of 27 (by 4 to 5%), and to such a deeper minimum in 1 of 28 (by 7% of its binding). Cells about twice as large moved 10 barriers by 0.05 eV on average (1.5% of their mean, but 45% of the smallest), and their binding energies by up to 7%, though the cases that depend most on the k-mesh weren't among them. In 4 cases VASP, on the same structures, differed by up to 0.02 eV in the barrier (at most 8%) and up to 0.13 eV in the binding energy (29% of that one).", "definitions": "A minimum counts if the guest has pulled none of the sheet's atoms from its place and lies within 3.8 Å of the defect's axis, or else only where no other was found. A landing is the lowest such one that an atom dropped from that side relaxed into, which can lie within the sheet, or at which the proposed paths stopped at over 2.1 Å from the middle on that side, if the way from there has the same top. A barrier is the path's top over that landing, so it leaves out the energy to get away again afterwards. The binding energy is the free atom's and the empty sheet's, less that of the deepest minimum that counts, which needn't lie on the path. A height is over the sheet's middle plane, as that lies about the atom. The solid metal is bcc Cs.", "empty_sheet": {"cell": "W27S50", "unstrained_lattice_constant_A": 3.17, "faces_are_alike": true, "widest_straight_channel_radius_to_the_nuclei_A": 1.65, "cell_moment_muB": {"r²SCAN+rVV10": 0.0, "HSE06+rVV10": 0.0, "rev-vdW-DF2": 0.0, "RPBE": 0.0}, "highest_filled_and_lowest_empty_level_from_the_upper_vacuum_eV": {"r²SCAN+rVV10": [-5.85, -5.03], "HSE06+rVV10": [-6.12, -4.89]}, "about": "This is the lowest form that was found from starts near the plain cut. One whose atoms have hopped to other sites could be lower.", "largest_move_as_the_opening_relaxed_A": 0.28}, "free_atom_moment_muB": {"r²SCAN+rVV10": 1.0, "HSE06+rVV10": 1.0, "rev-vdW-DF2": 1.0, "RPBE": 1.0}, "energies": {"barrier_from_above_eV": {"r²SCAN+rVV10": 7.09, "HSE06+rVV10": 6.57, "rev-vdW-DF2": 7.14, "RPBE": 7.93}, "binding_energy_eV": {"r²SCAN+rVV10": 3.31, "HSE06+rVV10": 3.38, "rev-vdW-DF2": 2.96, "RPBE": 2.46}, "top_over_the_free_atom_eV": {"r²SCAN+rVV10": 3.77, "HSE06+rVV10": 3.19, "rev-vdW-DF2": 4.18, "RPBE": 5.47}, "deepest_minimum_over_the_solid_metal_eV": {"r²SCAN+rVV10": -2.54}, "top_over_the_solid_metal_eV": {"r²SCAN+rVV10": 4.55}, "deepest_minimum_over_an_adatom_on_the_perfect_sheet_eV": {"r²SCAN+rVV10": -1.62, "HSE06+rVV10": -1.74, "rev-vdW-DF2": -1.57, "RPBE": -1.57}, "top_over_an_adatom_on_the_perfect_sheet_eV": {"r²SCAN+rVV10": 5.47, "HSE06+rVV10": 4.83, "rev-vdW-DF2": 5.56, "RPBE": 6.36}}, "agreement": {"barrier_from_above": "The 4 functionals span 1.36 eV (19% of r²SCAN+rVV10's value), and agree on the sign.", "binding_energy": "The 4 functionals span 0.92 eV (28% of r²SCAN+rVV10's value), and agree on the sign.", "top_over_the_free_atom": "The 4 functionals span 2.28 eV (60% of r²SCAN+rVV10's value), and agree on the sign."}, "rates": {"about": "log₁₀ of the passages a second of an atom at the upper landing, by Arrhenius's law with an assumed, and not calculated, attempt frequency of 10¹³ per second. It leaves out getting away on the far side, and the atom's leaving by easier ways.", "at_100_C": {"r²SCAN+rVV10": -82.8, "HSE06+rVV10": -75.7, "rev-vdW-DF2": -83.4, "RPBE": -94.1, "spread_in_decades": 18.4}, "at_400_C": {"r²SCAN+rVV10": -40.1, "HSE06+rVV10": -36.2, "rev-vdW-DF2": -40.5, "RPBE": -46.4, "spread_in_decades": 10.2}}, "landing_from_above": {"height_A": 3.72, "nearest_neighbours_A": {"S": [3.64, 3.67, 3.71], "W": [4.03, 4.05, 4.18]}, "guest_hirshfeld_moment_muB": 0.0, "guest_bader_charge_e": 0.88, "largest_move_of_a_sheet_atom_A": 0.08, "cell_moment_muB": {"r²SCAN+rVV10": 1.0, "HSE06+rVV10": 1.0, "rev-vdW-DF2": 1.0, "RPBE": 1.0}, "highest_filled_and_lowest_empty_level_from_the_upper_vacuum_eV": {"r²SCAN+rVV10": [-4.4, -3.93], "HSE06+rVV10": [-4.7, -3.77]}}, "top_of_the_path": {"height_A": -0.0, "nearest_neighbours_A": {"W": [2.67, 2.9, 2.9, 3.46], "S": [3.18, 3.18, 3.27, 3.27, 3.29, 3.29, 3.42, 3.42]}, "guest_hirshfeld_moment_muB": 0.01, "guest_bader_charge_e": 0.63, "sheet_bonds_opened": ["S–W from 2.51 to 5.63 Å", "S–W from 2.51 to 5.63 Å"], "sheet_bonds_made": ["S–W from 3.65 to 2.38 Å", "S–W from 3.65 to 2.38 Å", "S–W from 4.09 to 2.55 Å", "S–W from 4.09 to 2.55 Å"], "largest_move_of_a_sheet_atom_A": 1.83, "cell_moment_muB": {"r²SCAN+rVV10": 1.0, "HSE06+rVV10": 1.0, "rev-vdW-DF2": 1.0, "RPBE": 1.0}, "highest_filled_and_lowest_empty_level_from_the_upper_vacuum_eV": {"r²SCAN+rVV10": [-5.16, -4.66], "HSE06+rVV10": [-5.5, -4.56]}, "energy_of_bending_the_sheet_alone_eV": 3.7}, "path": {"about": "From above to below, in r²SCAN+rVV10, without the finer mesh. Energies count from the landing from above, and the images' include the smearing's entropy.", "steps": [{"minimum_eV": 0.0, "height_A": 3.72, "nearest_neighbours_A": {"S": [3.64, 3.67, 3.71], "W": [4.03, 4.05, 4.18]}}, {"hop": "not climbed, as it looked far lower than the highest"}, {"minimum_eV": 0.27, "height_A": 4.38, "nearest_neighbours_A": {"S": [3.4, 3.41, 3.41]}}, {"hop": "not climbed, as it looked far lower than the highest"}, {"minimum_eV": 1.04, "height_A": 3.82, "nearest_neighbours_A": {"S": [3.33, 3.43, 3.47], "W": [4.08]}}, {"hop": "climbed", "top_eV": 6.98, "images_height_A": [3.82, 3.54, 2.67, 1.19, -0.0, -1.1, -2.52, -3.46, -3.82], "images_eV": [1.04, 2.67, 3.81, 6.63, 7.0, 6.7, 4.08, 2.74, 1.04], "images_cell_moment_muB": [1.0, 1.0, 1.0, 1.0, 1.0, 1.0, 1.0, 1.0, 1.0]}, {"minimum_eV": 1.04, "height_A": -3.82, "nearest_neighbours_A": {"S": [3.33, 3.43, 3.47], "W": [4.08]}}, {"hop": "not climbed, as it looked far lower than the highest"}, {"minimum_eV": 0.27, "height_A": -4.38, "nearest_neighbours_A": {"S": [3.4, 3.41, 3.41]}}, {"hop": "not climbed, as it looked far lower than the highest"}, {"minimum_eV": 0.0, "height_A": -3.72, "nearest_neighbours_A": {"S": [3.64, 3.67, 3.71], "W": [4.03, 4.05, 4.18]}}], "crosses_this_far_from_the_axis_A": 3.4}, "structures": {"about": "Cartesian positions in Å, from r²SCAN+rVV10, of the guest and of 24 of the sheet's atoms about its way.", "cell": [[14.265, 8.236, 0.0], [-14.265, 8.236, 0.0], [0.0, 0.0, 17.0]], "empty": ["W 3.91 -3.17 0.00", "W 2.15 -0.56 0.00", "S 3.81 -1.35 1.55", "S 3.81 -1.35 -1.55", "W 5.47 -0.45 0.00", "W -0.69 -0.40 0.00", "W -2.21 2.18 0.00", "S -2.34 4.01 1.55", "S -2.34 4.01 -1.55", "W 0.59 2.14 0.00", "S 2.17 1.25 1.56", "S 2.17 1.25 -1.56", "W -0.79 4.97 0.00", "S 0.74 3.97 1.55", "S 0.74 3.97 -1.55", "W 3.87 2.24 0.00", "S 5.49 1.37 1.55", "S 5.49 1.37 -1.55", "W 2.35 4.97 0.00", "S 3.93 4.07 1.55", "S 3.93 4.07 -1.55", "W 0.79 -3.00 0.00", "S -2.14 -1.23 1.59", "S -2.14 -1.23 -1.59"], "landing_from_above": ["Cs -0.75 1.43 3.71", "W 3.91 -3.16 0.00", "W 2.16 -0.53 0.00", "S 3.82 -1.34 1.55", "S 3.82 -1.34 -1.55", "W 5.48 -0.45 0.00", "W -0.72 -0.46 -0.03", "W -2.17 2.15 -0.02", "S -2.32 3.99 1.54", "S -2.32 4.00 -1.55", "W 0.62 2.16 -0.02", "S 2.18 1.27 1.56", "S 2.20 1.27 -1.56", "W -0.78 4.98 -0.01", "S 0.75 3.99 1.55", "S 0.76 4.00 -1.56", "W 3.88 2.25 0.01", "S 5.49 1.37 1.56", "S 5.49 1.37 -1.55", "W 2.36 4.98 0.00", "S 3.94 4.08 1.56", "S 3.94 4.08 -1.55", "W 0.76 -2.97 0.00", "S -2.18 -1.27 1.58", "S -2.20 -1.28 -1.60"], "top_of_the_path": ["Cs 2.92 1.75 0.00", "W 3.93 -3.15 0.00", "W 1.90 -0.97 0.00", "S 3.80 -1.27 1.54", "S 3.80 -1.27 -1.54", "W 5.62 -0.54 0.00", "W -0.72 -0.81 0.00", "W -2.33 2.40 0.00", "S -2.33 4.12 1.60", "S -2.33 4.12 -1.60", "W 0.05 2.12 0.00", "S 0.57 0.37 1.63", "S 0.57 0.37 -1.63", "W -0.77 5.01 0.00", "S 0.79 3.93 1.52", "S 0.79 3.93 -1.52", "W 5.25 3.04 0.00", "S 5.78 1.28 1.57", "S 5.78 1.28 -1.57", "W 2.35 5.16 0.00", "S 4.01 4.40 1.57", "S 4.01 4.40 -1.57", "W 0.83 -3.20 0.00", "S -2.36 -1.40 1.61", "S -2.36 -1.40 -1.61"]}, "run_times": ["relaxation with r²SCAN+rVV10 in our DFT code (3 atoms): 5 s on 8 vCPUs (AMD EPYC).", "starting structures, relaxed by the learned potential PET-MAD-S 1.6 (77 atoms): 58 s on 4 vCPUs (AMD EPYC).", "r²SCAN+rVV10 relaxations in our DFT code, with searches for lower electronic states, 26 runs (77 to 78 atoms): 67 to 353 s each on 16 vCPUs (AMD EPYC, AMD EPYC 9755, Intel Xeon).", "a search for resting places and paths, by the learned potential PET-MAD-S 1.6 (78 atoms): 1,867 s on 8 vCPUs (AMD EPYC).", "r²SCAN+rVV10 climbing elastic band in our DFT code, with a search for lower electronic states at its top (78 atoms): 1,606 s on 16 vCPUs (Intel Xeon).", "single points in our DFT code, with searches for lower electronic states, by r²SCAN+rVV10, rev-vdW-DF2, RPBE, 4 runs (1 to 78 atoms): 49 to 845 s each on 16 vCPUs (AMD EPYC, AMD EPYC 9755).", "HSE06+rVV10 single point in our DFT code, started from r²SCAN+rVV10's, with searches for lower electronic states, 2 runs (78 atoms): 29 to 31 s each on one H100.", "single points in our DFT code, with searches for lower electronic states, by r²SCAN+rVV10 (77 atoms): 161 s on 16 vCPUs (Intel Xeon).", "HSE06+rVV10 single point in our DFT code, started from r²SCAN+rVV10's, with searches for lower electronic states, 2 runs (1 to 77 atoms): 10 to 27 s each on one H200.", "r²SCAN+rVV10 relaxation of the solid metal in our DFT code (1 atoms): 21 s on 8 vCPUs (AMD EPYC)."]}